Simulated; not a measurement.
{"formula": "ZnSb", "space_group": "Pbca", "property": "relaxed structure and ground state", "method": {"name": "RPBE", "program": "dft", "in_general": "The crystal is relaxed with density functional theory in a plane-wave PAW code, using RPBE, a GGA functional, with spin. DFT starts from a learned potential's guess (PET-MAD or PET-OMat) where that lies near the starting structure, and from the starting structure too where the guess goes far. A few collinear magnetic orders are tried wherever a moment survives, and the relaxation keeps the starting symmetry unless such an order lowers it. All this is at 0 K, for perfectly ordered crystals, without zero-point energy, spin–orbit coupling, a Hubbard U or long-range dispersion forces."}, "values": {"volume_Å3_per_atom": 26.21, "density_g_per_cm3": 5.93, "formation_energy_eV_per_atom": -0.047, "band_gap_eV": 0.0, "magnetic_order": "none"}, "structure": {"cell": {"a": 6.363, "b": 7.918, "c": 8.324}, "sites": [["Zn", "8c", 0.0411, 0.1078, 0.1279], ["Sb", "8c", 0.1409, 0.5819, 0.8915]], "relaxed_in": "RPBE", "starting_structure": "a measured one from the Crystallography Open Database", "before_relaxation": {"space_group": "Pbca", "cell": {"a": 6.218, "b": 7.741, "c": 8.115}, "sites": [["Zn", "8c", 0.0461, 0.1115, 0.1327], ["Sb", "8c", 0.142, 0.5841, 0.8917]]}}, "measured": ["Measured at an unlisted temperature: a = 6.218 Å, b = 7.741 Å and c = 8.115 Å (Wyckoff, Crystal Structures, volume 1, 1963; COD 9008882). The relaxed volume is 7.4% larger. In the measured cell, the relaxed fractional coordinates put every atom within 0.06 Å of its measured place."], "notes_on_the_results": {"notes": ["Relaxed ZnSb: space group Pbca, 16 atoms in the primitive cell, 26.21 Å³ per atom, 5.93 g/cm³", "Neighbours: Zn has 4 Sb at 2.72 to 2.96 Å and 1 Zn at 2.78 Å. Sb has 4 Zn at 2.72 to 2.96 Å and 1 Sb at 2.86 Å.", "Formation energy: −0.047 eV per atom, from hcp Zn (space group P6_3/mmc) and rhombohedral Sb (space group R-3m).", "Magnetism: no moments survive from a start with parallel spins.", "Band gap (RPBE): none, or under 0.05 eV, as the valence and conduction bands touch or nearly do. They are at most 0.03 eV apart, and the search goes no further. The density of states at the Fermi level, averaged over about 0.1 eV, is under 0.02 per eV per atom."]}, "run_times": {"this_calculation": ["RPBE single point, 5 runs (16 atoms): from 4 s (36 k-points, light settings) to 27 s (128 k-points) on 4 vCPUs, summing to 80 s.", "RPBE relaxation (16 atoms, 48 k-points, 9 steps): 90 s on 4 vCPUs (AMD EPYC).", "RPBE single point with band energies, 2 runs (16 atoms, 54 k-points): 24 s (bands at 89 k-points) and 39 s (bands at 347 k-points) on 16 vCPUs.", "RPBE single point with band energies (16 atoms, 54 k-points, bands at 21 k-points): 15 s on 4 vCPUs (AMD EPYC).", "Together these used 29 vCPU-minutes."]}}